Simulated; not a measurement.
{"formula": "Pt8GaAl2", "space_group": "Immm", "property": "Bader charges", "method": {"name": "r²SCAN, with Bader's analysis of the density", "program": "our DFT code", "known_error": "In our tests on over 100 crystals, our DFT code's and VASP's mean charges of an element differed by 0.01 e in the median, and by about 0.3 e at most, in perchlorates, where our DFT code's match a calculation with all the electrons."}, "notes": ["Sites are numbered by element in the order of the structure's list, and are given only where an element's atoms differ by 0.05 e or more.", "A Bader charge is not an oxidation state: in a salt it's usually smaller, and in an alloy it also counts how the atoms share the space.", "Our own script averages the atoms' charges, and gives any maximum of the density on a bond between two like atoms of a non-metal or metalloid to those atoms.", "Electrons between the atoms, as in an electride, count as an atom's unless the density has a maximum there.", "The values leave out spin–orbit coupling."], "values": {"mean_charges_e": {"Pt": -0.68, "Ga": 0.99, "Al": 2.23}, "charges_of_unlike_sites_e": {"Pt1": -0.58, "Pt2": -0.48, "Pt3": -0.84}, "mean_basin_volumes_Å3": {"Pt": 18.5, "Ga": 10.0, "Al": 4.5}}, "structure": {"cell": {"a": 4.092, "b": 7.197, "c": 11.317}, "sites": [["Pt", "4g", 0, 0.3158, 0], ["Pt", "4i", 0, 0, 0.1363], ["Pt", "8l", 0, 0.2211, 0.3386], ["Ga", "2b", 0, 0.5, 0.5], ["Al", "4j", 0.5, 0, 0.3055]], "relaxed_in": "r²SCAN", "starting_structure": "a calculated one from the Alexandria database"}, "ground_state": {"method": "r²SCAN", "program": "our DFT code", "energy_above_hull_meV_per_atom": 75, "magnetic_order": "none"}, "run_times": {"this_property": ["Our DFT code, r²SCAN single point with Bader charges (11 atoms, 540 k-points): 66 s on 4 vCPUs (Intel Xeon)."]}}